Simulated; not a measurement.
{"material": "amorphous SiO₂/largely crystalline HfO₂ with an oxide layer of 75% V and 25% Tc", "family": "dipole layers between amorphous silica and largely crystalline hafnia", "design": {"dopant": "Tc", "codopant": "V", "share": 75}, "added_cations_1e14_per_cm2": {"Tc": 1.81, "V": 5.44}, "method": "Learned potentials made this structure. NEP89 quenched the two films, and PET-MAD relaxed them, and then, with every mass set to 25 u, melted the middle of the stack at 5000 K, held it at 3200 K for 4.5 ps, cooled it to 1400 K in 9 ps and then to 100 K, and relaxed it. r²SCAN at 500 eV (PAW, Γ point, dipole correction) then relaxed it for up to 12 steps, towards 0.12 eV/Å. Atoms tagged 0 stayed where the potentials put them, and those tagged 2 moved as one body. The undoped stacks' and crystalline oxides' values were calculated beforehand in the DFT code, with the same PAW files. A threshold shift is the vacuum step of a blank, which is the same stack with a layer of HfO₂, less this stack's. In trials with Tc alone, no chain of bonds joined the silica to the hafnia in 8 of 11 cells. The shift of such a cell is that of two separate faces with the oxide between them, and not of a bonded gate stack.", "check_against_measurements": "This method missed its check: for six elements, differences between mean shifts were 0.32 V off, where 0.25 was allowed and predicting no change gives 0.44. That supports a large change's direction, and not its size. The other quantities are unchecked. No measured shift was compared for Tc. No measured shift was compared for V.", "limits": "There is no silicon channel, gate metal or fixed charge, and the layer was put at the interface by hand. The potentials have no explicit long-range electrostatics. PET-MAD's energies favour large dipoles more than r²SCAN's do, so it probably exaggerates differences between layers. The slab's free faces can set its gap. The melt's height is fixed by an assumed volume for each oxide, which the added thickness mostly repeats.", "note": "This is one small glass. Its step scatters from glass to glass by 0.6 to 1.2 V, depending on the layer, so only the mean of many is a prediction. A state's shares are as the DFT code divides it among the atoms, and another division would give other shares.", "zero_of_the_shifts": "The blank only adds HfO₂ to HfO₂, which should shift nothing, yet its vacuum step lies 0.26 ± 0.05 V from that of the stack with no layer, for an unknown cause. So the zero of these shifts is unsure by about that much, and those from the blank were mostly more negative than the measured ones. This layer's mean shift is negative from the blank and positive from the stack with no layer, so the calculation doesn't show which way it moves a threshold.", "r2SCAN": {"vacuum_step_hafnia_less_silica_eV": -2.062, "slab_gap_eV": 2.124, "highest_filled_state_shares": {"O": 0.97, "Si": 0.03, "Hf": 0.0, "V": 0.0, "Tc": 0.0}, "lowest_empty_state_shares": {"O": 0.28, "Si": 0.0, "Hf": 0.03, "V": 0.66, "Tc": 0.02}, "threshold_shift_V": 1.329, "largest_force_left_eV_per_angstrom": 0.602, "dopants": {"Tc": {"effective_coordination_number": 3.81, "oxygen_bond_angstrom": 1.715, "share_of_its_oxygens_on_Si": 0.0, "share_of_its_oxygens_on_Hf": 0.38}, "V": {"effective_coordination_number": 3.73, "oxygen_bond_angstrom": 1.724, "share_of_its_oxygens_on_Si": 0.05, "share_of_its_oxygens_on_Hf": 0.77}}, "Si_O_Si_bridges": 46, "oxygens_on_one_Si": 4, "O_O_bonds": 0}, "structure_from_the_learned_potentials": {"cell_angstrom": [10.5, 10.5, 31.0], "elements": "O O Si O O O O O O O Si O O O Si Si O O Si Si O O Si Si O O Si O Si Si O Si Si Si Si Si O Si Si O Si O Si O O O O O Si O O O O O O Si O O O O O O O Si O O Si O O O O O O Hf Hf Hf O O O Hf O O O O O Hf O O O Hf Hf Hf O O O Hf O O O O O Hf O O O O O O O Hf O O O O Hf O Hf O O Hf Hf O O O Hf O O O O O Hf O Hf Hf Hf Hf O Hf O O O Hf O Hf O O O O O O O O O O O O O O V Tc V Tc O O V V O V O O O O V O", "tags": "101000101101001011110110100000111000111111111010111100001000001000010111221122212111221111121222212112122121221211111212211122222221111211122221111111111111111111111111111111", "positions_angstrom": [[8.457, 8.705, 10.262], [10.096, 2.97, 6.32], [1.058, 9.817, 11.526], [10.276, 7.886, 8.443], [8.275, 9.634, 7.799], [0.673, 5.413, 7.561], [8.247, 4.454, 10.724], [6.567, 9.819, 5.654], [1.075, 6.248, 9.99], [0.819, 0.778, 12.227], [7.968, 6.648, 6.668], [5.802, 6.084, 13.334], [10.433, 0.871, 7.864], [6.603, 4.826, 8.66], [6.296, 7.153, 12.229], [10.237, 1.318, 6.309], [2.312, 4.951, 18.175], [9.04, 2.073, 12.927], [8.031, 1.303, 11.877], [2.094, 5.542, 11.032], [8.426, 7.992, 5.813], [3.899, 2.159, 11.44], [5.357, 2.678, 11.988], [3.906, 7.888, 8.218], [3.277, 6.61, 11.336], [9.047, 0.356, 5.685], [1.273, 0.52, 8.695], [5.052, 3.951, 6.839], [8.095, 9.594, 6.186], [8.754, 8.41, 8.751], [5.71, 3.908, 10.987], [3.716, 8.173, 11.25], [3.206, 2.67, 10.043], [2.573, 0.771, 6.155], [4.541, 2.48, 7.29], [5.128, 10.182, 6.32], [2.528, 9.16, 11.8], [0.122, 2.229, 12.524], [8.755, 8.827, 11.837], [7.778, 7.771, 12.593], [6.752, 4.91, 10.276], [5.124, 8.292, 12.065], [1.695, 4.473, 13.772], [2.71, 4.2, 10.328], [1.302, 5.322, 12.445], [2.347, 10.496, 7.591], [8.254, 10.275, 12.26], [4.578, 6.407, 8.07], [9.256, 3.281, 10.238], [0.082, 3.163, 11.173], [6.46, 6.408, 10.792], [8.529, 1.819, 10.395], [7.896, 7.128, 8.238], [5.435, 1.147, 7.002], [3.135, 2.264, 6.494], [9.962, 4.317, 7.282], [10.378, 8.787, 12.029], [4.354, 2.448, 8.896], [2.32, 7.533, 7.98], [6.473, 6.124, 6.311], [8.878, 5.3, 6.558], [1.109, 0.936, 5.474], [4.029, 8.531, 9.693], [0.96, 6.769, 8.455], [9.624, 3.639, 8.728], [4.681, 8.892, 7.205], [5.628, 5.337, 7.462], [1.944, 1.797, 9.486], [3.78, 10.468, 5.396], [3.921, 5.793, 16.074], [0.926, 3.042, 13.673], [0.918, 9.993, 9.898], [5.59, 5.623, 23.594], [6.844, 2.121, 25.175], [5.221, 9.686, 18.082], [7.856, 0.22, 19.944], [8.313, 5.626, 23.78], [5.59, 2.122, 23.593], [5.552, 0.373, 25.55], [3.095, 4.1, 19.962], [5.551, 7.378, 25.55], [9.719, 0.318, 21.993], [8.928, 5.242, 16.938], [9.862, 7.279, 22.042], [0.298, 3.874, 25.542], [9.429, 7.374, 24.068], [9.11, 10.383, 18.07], [6.928, 3.947, 21.145], [4.334, 3.901, 21.902], [5.702, 2.563, 17.769], [5.047, 4.74, 14.513], [6.846, 9.12, 25.175], [4.552, 5.458, 19.817], [3.065, 2.124, 23.79], [5.593, 9.119, 23.592], [9.427, 3.874, 24.067], [0.298, 0.373, 25.542], [3.31, 1.361, 14.535], [8.314, 9.123, 23.781], [3.869, 9.067, 16.595], [1.926, 7.285, 17.191], [4.177, 7.376, 24.08], [2.154, 5.881, 20.682], [7.994, 7.372, 25.598], [2.739, 3.874, 25.602], [4.565, 7.353, 21.949], [5.551, 3.876, 25.55], [1.498, 9.126, 15.238], [7.992, 3.874, 25.594], [1.589, 9.123, 25.175], [7.084, 1.235, 21.373], [0.297, 7.374, 25.542], [1.105, 0.52, 20.44], [2.182, 2.33, 18.951], [5.393, 2.138, 21.476], [6.124, 9.51, 20.014], [0.138, 2.107, 21.474], [0.34, 5.618, 23.586], [9.578, 3.844, 21.959], [1.591, 5.622, 25.174], [6.846, 5.624, 25.175], [0.213, 7.284, 19.869], [4.29, 0.491, 21.914], [7.44, 3.516, 18.624], [9.428, 0.375, 24.069], [3.062, 9.126, 23.789], [2.738, 0.374, 25.604], [3.063, 5.625, 23.788], [0.337, 2.122, 23.587], [7.994, 0.372, 25.597], [4.178, 0.375, 24.081], [9.272, 5.214, 19.92], [5.646, 5.713, 21.374], [0.257, 9.089, 21.427], [2.192, 7.444, 19.32], [4.179, 3.876, 24.078], [8.922, 9.037, 20.398], [4.353, 9.114, 21.053], [9.157, 2.186, 20.016], [0.339, 9.119, 23.587], [8.31, 2.123, 23.781], [1.591, 2.123, 25.174], [2.737, 7.374, 25.603], [0.319, 5.511, 21.406], [2.244, 8.686, 21.023], [3.921, 3.115, 16.599], [6.651, 0.906, 18.45], [9.342, 8.672, 15.837], [6.347, 3.947, 16.203], [1.48, 3.579, 21.166], [6.77, 9.021, 16.966], [7.287, 6.763, 20.751], [3.725, 0.221, 19.305], [1.356, 5.107, 15.286], [6.466, 5.958, 18.21], [3.286, 4.414, 13.768], [4.773, 2.757, 19.537], [4.088, 8.23, 19.176], [8.74, 7.278, 19.918], [8.357, 9.774, 16.612], [8.277, 3.755, 20.078], [7.261, 5.438, 16.821], [6.901, 6.543, 15.603], [5.535, 3.153, 13.515], [2.173, 9.17, 16.666], [2.12, 0.657, 18.969], [8.426, 7.502, 18.387], [3.444, 1.531, 16.09], [1.5, 9.346, 18.454], [8.105, 0.56, 15.567], [4.972, 0.871, 16.769], [2.134, 0.634, 16.994], [2.371, 5.678, 16.623], [6.445, 1.494, 11.886]]}, "structure_after_r2SCAN": {"cell_angstrom": [10.5, 10.5, 31.0], "elements": "O O Si O O O O O O O Si O O O Si Si O O Si Si O O Si Si O O Si O Si Si O Si Si Si Si Si O Si Si O Si O Si O O O O O Si O O O O O O Si O O O O O O O Si O O Si O O O O O O Hf Hf Hf O O O Hf O O O O O Hf O O O Hf Hf Hf O O O Hf O O O O O Hf O O O O O O O Hf O O O O Hf O Hf O O Hf Hf O O O Hf O O O O O Hf O Hf Hf Hf Hf O Hf O O O Hf O Hf O O O O O O O O O O O O O O V Tc V Tc O O V V O V O O O O V O", "tags": "101000101101001011110110100000111000111111111010111100001000001000010111221122212111221111121222212112122121221211111212211122222221111211122221111111111111111111111111111111", "positions_angstrom": [[8.448, 8.719, 10.257], [10.096, 2.97, 6.32], [1.058, 9.796, 11.522], [10.276, 7.886, 8.443], [8.275, 9.634, 7.799], [0.673, 5.413, 7.561], [8.213, 4.385, 10.737], [6.567, 9.819, 5.654], [1.07, 6.256, 9.985], [0.817, 0.753, 12.242], [7.968, 6.648, 6.668], [5.85, 6.095, 13.422], [10.433, 0.871, 7.864], [6.603, 4.826, 8.66], [6.295, 7.126, 12.256], [10.237, 1.318, 6.309], [2.432, 5.282, 17.949], [9.006, 2.035, 12.898], [8.016, 1.263, 11.826], [2.091, 5.535, 10.998], [8.426, 7.992, 5.813], [3.867, 2.128, 11.414], [5.336, 2.634, 11.921], [3.906, 7.888, 8.218], [3.28, 6.584, 11.334], [9.047, 0.356, 5.685], [1.273, 0.52, 8.695], [5.052, 3.951, 6.839], [8.095, 9.594, 6.186], [8.754, 8.41, 8.751], [5.665, 3.883, 10.946], [3.717, 8.149, 11.251], [3.19, 2.663, 10.018], [2.573, 0.771, 6.155], [4.541, 2.48, 7.29], [5.128, 10.182, 6.32], [2.522, 9.126, 11.804], [0.091, 2.192, 12.508], [8.748, 8.811, 11.829], [7.778, 7.749, 12.573], [6.734, 4.88, 10.273], [5.112, 8.253, 12.091], [1.645, 4.461, 13.69], [2.703, 4.194, 10.311], [1.25, 5.316, 12.384], [2.347, 10.496, 7.591], [8.216, 10.247, 12.266], [4.578, 6.407, 8.07], [9.245, 3.243, 10.219], [0.063, 3.128, 11.166], [6.443, 6.36, 10.833], [8.55, 1.762, 10.358], [7.896, 7.128, 8.238], [5.435, 1.147, 7.002], [3.135, 2.264, 6.494], [9.962, 4.317, 7.282], [10.369, 8.776, 12.024], [4.354, 2.448, 8.896], [2.32, 7.533, 7.98], [6.473, 6.124, 6.311], [8.878, 5.3, 6.558], [1.109, 0.936, 5.474], [4.039, 8.515, 9.703], [0.96, 6.769, 8.455], [9.624, 3.639, 8.728], [4.681, 8.892, 7.205], [5.628, 5.337, 7.462], [1.922, 1.81, 9.47], [3.78, 10.468, 5.396], [3.852, 6.058, 15.742], [0.86, 3.035, 13.67], [0.929, 9.991, 9.9], [5.721, 5.878, 23.303], [6.976, 2.376, 24.884], [5.338, 9.881, 17.836], [7.998, 0.46, 19.729], [8.444, 5.88, 23.49], [5.722, 2.377, 23.302], [5.684, 0.627, 25.259], [3.277, 4.345, 19.668], [5.682, 7.633, 25.259], [9.839, 0.57, 21.685], [9.203, 5.212, 16.948], [9.988, 7.543, 21.749], [0.429, 4.129, 25.251], [9.56, 7.628, 23.777], [9.25, 10.892, 17.808], [7.07, 4.19, 20.976], [4.45, 4.157, 21.596], [5.938, 2.827, 17.464], [4.999, 4.67, 14.443], [6.978, 9.375, 24.884], [4.769, 5.682, 19.473], [3.196, 2.379, 23.499], [5.724, 9.373, 23.301], [9.559, 4.128, 23.776], [0.43, 0.628, 25.252], [3.477, 1.399, 14.382], [8.446, 9.377, 23.491], [3.963, 9.308, 16.342], [1.938, 7.579, 16.917], [4.308, 7.631, 23.789], [2.353, 6.133, 20.434], [8.126, 7.626, 25.307], [2.871, 4.128, 25.311], [4.705, 7.597, 21.654], [5.683, 4.131, 25.26], [1.572, 9.4, 14.978], [8.123, 4.128, 25.303], [1.721, 9.377, 24.884], [7.198, 1.45, 21.149], [0.429, 7.628, 25.252], [1.256, 0.819, 20.165], [2.415, 2.584, 18.623], [5.529, 2.388, 21.182], [6.258, 9.732, 19.754], [0.263, 2.384, 21.194], [0.472, 5.872, 23.295], [9.728, 4.121, 21.678], [1.722, 5.876, 24.883], [6.978, 5.878, 24.884], [0.384, 7.475, 19.602], [4.415, 0.75, 21.64], [7.505, 3.868, 18.456], [9.559, 0.629, 23.778], [3.194, 9.381, 23.498], [2.87, 0.629, 25.314], [3.195, 5.88, 23.497], [0.469, 2.376, 23.297], [8.125, 0.627, 25.306], [4.31, 0.629, 23.79], [9.424, 5.486, 19.666], [5.794, 5.976, 21.056], [0.392, 9.34, 21.137], [2.343, 7.668, 19.035], [4.31, 4.131, 23.787], [9.11, 9.279, 20.049], [4.483, 9.373, 20.792], [9.238, 2.468, 19.775], [0.471, 9.374, 23.296], [8.442, 2.378, 23.49], [1.723, 2.378, 24.883], [2.868, 7.628, 25.312], [0.491, 5.786, 21.116], [2.37, 8.926, 20.731], [4.198, 3.396, 16.258], [6.81, 1.149, 18.235], [9.281, 10.036, 15.205], [6.604, 4.262, 15.914], [1.609, 3.818, 20.814], [6.971, 9.508, 16.621], [7.405, 6.99, 20.31], [3.863, 0.428, 19.092], [1.314, 5.212, 15.151], [6.686, 6.478, 17.528], [3.227, 4.319, 13.688], [4.962, 2.996, 19.223], [4.236, 8.443, 18.913], [8.918, 7.502, 19.563], [8.284, 10.709, 16.359], [8.401, 4.047, 19.871], [7.69, 5.711, 16.397], [7.944, 6.75, 15.115], [5.536, 3.114, 13.445], [2.264, 9.43, 16.396], [2.277, 0.906, 18.714], [8.739, 7.744, 18.02], [3.563, 1.772, 15.896], [1.656, 9.616, 18.211], [7.729, 1.706, 15.764], [5.026, 1.105, 16.648], [2.216, 0.898, 16.736], [2.348, 5.952, 16.367], [6.431, 1.462, 11.8]]}, "run_times": ["melt and quench of 2 cells with the learned potential PET-MAD, 64 runs (174 atoms): 2,580 to 5,944 s each on 4 vCPUs (AMD EPYC, Intel Xeon).", "r²SCAN relaxation, 127 runs (174 atoms): 127 to 1,290 s each on 16 vCPUs (AMD EPYC, Intel Xeon).", "HSE06 single point, 4 runs (174 atoms): 1,443 to 2,003 s each on 16 vCPUs (Intel Xeon)."]}